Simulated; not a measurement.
{"formula": "CsKTlCl3", "space_group": "P2_1/m", "property": "band gap", "method": {"name": "HSE06, without phonons or spin–orbit coupling, but for the values that name the coupling", "program": "dft", "known_error": "In our tests on ten halides of Tl or Pb, HSE06 without spin–orbit coupling missed the measured gap by 0.3 eV on average, either way."}, "notes": ["HSE06's band edges were sought on its k-mesh, at points where the ground state's bands lie at or near their edges, and where its own levels pointed to a narrower gap. So a place that symmetry doesn't fix is usually taken from those bands, and is only rough.", "The change that spin–orbit coupling makes to the gap is from HSE06 made self-consistent with it.", "In our tests on five halides of Tl or Pb, HSE06's gap with the coupling was 0.4 to 1.0 eV narrower than the measured one.", "Coordinates of k are in the reciprocal axes of the conventional cell."], "values": {"band_gap_eV": 4.27, "gap_type": "indirect, but nearly direct", "valence_top_at": "near k = (0.18, 0.35, −0.42)", "conduction_bottom_at": "near k = (0.48, 0.48, −0.42)", "least_direct_gap_eV": 4.3, "least_direct_gap_at": "near k = (0.21, 0.47, −0.39)", "band_gap_with_spin_orbit_eV": 4.11, "gap_type_with_spin_orbit": "indirect", "least_direct_gap_with_spin_orbit_eV": 4.14}, "structure": {"cell": {"a": 7.986, "b": 4.397, "c": 12.03, "beta": 102.99}, "sites": [["Cs", "2e", 0.1581, 0.25, 0.2012], ["K", "2e", 0.735, 0.25, 0.451], ["Tl", "2e", 0.3676, 0.25, 0.8575], ["Cl", "2e", 0.0592, 0.25, 0.6556], ["Cl", "2e", 0.54, 0.25, 0.6477], ["Cl", "2e", 0.7663, 0.25, 0.0087]], "relaxed_in": "r²SCAN+rVV10", "starting_structure": "a calculated one from the Alexandria database"}, "ground_state": {"method": "r²SCAN+rVV10", "program": "dft", "energy_above_hull_meV_per_atom": 47, "band_gap_eV": 3.6, "band_gap_with_spin_orbit_eV": 3.44, "magnetic_order": "none"}, "run_times": {"this_property": ["HSE06 single point with band energies, 2 runs (12 atoms): 14 s (12 k-points, bands at 3 k-points) and 32 s (18 k-points, bands at 10 k-points) on 16 vCPUs (Intel Xeon).", "HSE06+SOC single point with band energies (12 atoms, 12 k-points, bands at 3 k-points): 96 s on 16 vCPUs (Intel Xeon).", "Together these used 38 vCPU-minutes."]}}